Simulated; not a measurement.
{"formula": "HfZrO4", "space_group": "P2_1", "property": "a dopant's or impurity's charge states, levels and formation energy", "of": {"defect": "interstitial F"}, "series": ["Guests between the atoms in HfZrO4 (P2_1)", "F between the atoms in different crystals"], "results": {"r²SCAN": {"method": {"name": "r²SCAN supercell at one k-point, searched from several starting structures in PBEsol, corrected for its size, and set against HSE06's band edges, with the energies of the states that are stable or nearly so from a larger supercell of 192 atoms", "program": "VASP 6.6.1 for the supercells and the alignment of the band edges, and our DFT code for the host's permittivities, gap in HSE06 and competing phases, with our own scripts for the search, the relaxations and the size correction", "known_error": "As it's run here, against 10 measured levels of interstitials (all in Si or Ge), this method was 0.08 eV off on average, or 7% of the gap (18% at worst), where guessing mid-gap is 27% off. Any that it didn't find in the gap (2) count as at its edge. That passed our mark. The tests of the method as it's run here weren't blind: the calculation, and our rules for which values count, were refined after results on those cases had been seen, though nothing was fitted to them. Formation energies were checked only for 8 interstitial 3d metals in Si, and were 0.43 eV (16%) from measured ones on average, and mostly too low.", "formation_energies": "They are VASP's, all raised by 0.09 eV, which is our DFT code's difference from it on single points at a charge of −1, each with its own elements. That is because VASP's PAW files here are lighter. At a charge of +3 the shifted energy still lies about 0.11 eV above our DFT code's."}, "values": {"host_band_gap_in_HSE06_eV": 5.71, "stable_charges": [2, 1, -1], "further_charges_may_be_stable": true, "transition_levels": [{"charges": "+2/+1", "above_valence_band_eV": 0.6, "below_conduction_band_eV": 5.11}, {"charges": "+1/-1", "above_valence_band_eV": 1.75, "below_conduction_band_eV": 3.96}], "formation_energy_with_fermi_level_at_valence_band_top_eV": {"+2": -0.07, "+1": 0.52, "0": 2.92, "-1": 4.01}, "formation_energy_with_fermi_level_in_mid_gap_eV": 1.16, "growth_for_these_energies": {"favours_the_defect": "most", "chemical_potentials_from_elements_at_0_K_eV": {"F": -2.81}, "in_equilibrium_with": ["the phases into which the crystal would decompose, in its place", "O₂ gas at 1000 K and 1 bar", "solid ZrO₂ from the Materials Project", "solid ZrF₄ from the Materials Project"]}, "unpaired_electrons": {"+2": 1, "+1": 0, "-1": 0}}, "bader_charges": {"method": "Bader's partition of r²SCAN's density in our DFT code, on VASP's structures and spins, in units of e. They are usually much smaller than formal charges.", "by_the_cell's_charge": {"+3": {"guest": -0.81, "nearest_neighbours": [{"element": "Hf", "count": 1, "mean_charge": 2.71, "in_the_perfect_crystal": 2.74}, {"element": "Zr", "count": 2, "mean_charge": 2.72, "in_the_perfect_crystal": 2.69}, {"element": "O", "count": 5, "mean_charge": -0.85, "in_the_perfect_crystal": -1.36}]}, "+2": {"guest": -0.81, "nearest_neighbours": [{"element": "Hf", "count": 1, "mean_charge": 2.72, "in_the_perfect_crystal": 2.74}, {"element": "Zr", "count": 2, "mean_charge": 2.71, "in_the_perfect_crystal": 2.69}, {"element": "O", "count": 3, "mean_charge": -1.07, "in_the_perfect_crystal": -1.36}]}, "+1": {"guest": -0.81, "nearest_neighbours": [{"element": "Hf", "count": 1, "mean_charge": 2.72, "in_the_perfect_crystal": 2.74}, {"element": "Zr", "count": 2, "mean_charge": 2.71, "in_the_perfect_crystal": 2.69}, {"element": "O", "count": 3, "mean_charge": -1.14, "in_the_perfect_crystal": -1.36}]}, "−1": {"guest": -0.8, "nearest_neighbours": [{"element": "Hf", "count": 1, "mean_charge": 2.73, "in_the_perfect_crystal": 2.74}, {"element": "Zr", "count": 2, "mean_charge": 2.7, "in_the_perfect_crystal": 2.69}, {"element": "O", "count": 7, "mean_charge": -1.35, "in_the_perfect_crystal": -1.36}]}}}, "second_code": {"method": "Our DFT code repeated the stable states in r²SCAN as single points on VASP's structures and spins, with its own PAW files and its own energies of the elements. It then searched each for a lower electronic state, with the spin free and the atoms held. The structures, the band edges, any change in a larger supercell and any hydrogen-like estimate are taken from the first calculation, so those aren't checked.", "levels_above_valence_band": {"(+2/+1)": {"VASP_eV": 0.6, "dft_eV": 0.65, "difference_as_percent_of_the_gap": 0.8}, "(+1/−1)": {"VASP_eV": 1.75, "dft_eV": 1.77, "difference_as_percent_of_the_gap": 0.4}}, "formation_energy_from_the_elements_in_mid_gap": {"VASP_eV": -1.74, "dft_eV": -1.65, "difference_as_percent": 5.2}, "search_by_charge": {"+3": "It found no state more than 0.05 eV lower.", "+2": "It found no state more than 0.05 eV lower.", "+1": "It found no state more than 0.05 eV lower.", "−1": "It found no state more than 0.05 eV lower."}}, "g0w0": {"method": "Our DFT code ran G₀W₀ from r²SCAN, without spin–orbit coupling, on the host's own cell, with a k-mesh of 3×3×3, and on the defect's closed shells, with the supercell's 96 sites and one k-point. A closed shell's quasiparticle gives the level with the atoms held, and our own code corrects that for the cell's size, taking its charge as a point. VASP's energy of the relaxation that follows is added where an electron leaves, and subtracted where one arrives. A level that takes several electrons at once is the mean of its steps. These levels weren't converged in the cell's size or checked against measurements, and a d or f level can depend strongly on the functional from which G₀W₀ starts.", "host's_gap_eV": 6.01, "levels": {"(+2/+1)": {"r²SCAN's_level_as_percent_of_HSE06's_gap": 10, "no_value_in_G₀W₀": "Some of the charge went to a band."}}}}, "HSE06": {"method": {"name": "HSE06 supercell at one k-point, with the atoms relaxed from where r²SCAN left them after a search in PBEsol, and corrected for its size, with r²SCAN's changes of energy in a larger supercell of 192 atoms", "program": "Our DFT code, after the semilocal runs in VASP 6.6.1, with our own scripts for the search, the relaxations and the size correction", "known_error": "As it's run here, against 9 measured levels of interstitials (all in Si or Ge), this method was 0.13 eV off on average, or 12% of the gap (28% at worst), where guessing mid-gap is 26% off. Any that it didn't find in the gap (2) count as at its edge. That missed our pass mark, since it lacked over a fifth of the levels. It gave no value for 1 more. The tests of the method as it's run here weren't blind: the calculation, and our rules for which values count, were refined after results on those cases had been seen, though nothing was fitted to them."}, "values": {"host_band_gap_eV": 5.74, "stable_charges": [2, 1, -1], "further_charges_may_be_stable": true, "transition_levels": [{"charges": "+2/+1", "above_valence_band_eV": 0.55, "below_conduction_band_eV": 5.19}, {"charges": "+1/-1", "above_valence_band_eV": 1.89, "below_conduction_band_eV": 3.85}]}}, "DD-RSH-CAM": {"method": {"name": "DD-RSH-CAM supercell at one k-point, with the atoms relaxed from where r²SCAN left them after a search in PBEsol, and corrected for its size, with r²SCAN's changes of energy in a larger supercell of 192 atoms", "program": "Our DFT code, after the semilocal runs in VASP 6.6.1, with our own scripts for the search, the relaxations and the size correction", "known_error": "As it's run here, against 9 measured levels of interstitials (all in Si or Ge), this method was 0.23 eV off on average, or 20% of the gap (54% at worst), and mostly too high, where guessing mid-gap is 26% off. Any that it didn't find in the gap (2) count as at its edge. That missed our pass mark, since it lacked over a fifth of the levels. It gave no value for 1 more. The tests of the method as it's run here weren't blind: the calculation, and our rules for which values count, were refined after results on those cases had been seen, though nothing was fitted to them."}, "values": {"host_band_gap_eV": 6.72, "stable_charges": [2, 1, -1], "further_charges_may_be_stable": true, "transition_levels": [{"charges": "+2/+1", "above_valence_band_eV": 1.23, "below_conduction_band_eV": 5.49}, {"charges": "+1/-1", "above_valence_band_eV": 2.58, "below_conduction_band_eV": 4.14}]}}}, "agreement": "The functionals r²SCAN, HSE06 and DD-RSH-CAM agree that this defect can turn positive (a donor level) or negative (an acceptor level), and that it is stable at a charge of +2, +1 and −1. A level counts here however deep it is, and needn't dope the crystal. Further charges may be stable in each. Of the levels that can be compared, (+2/+1) differs most: r²SCAN, HSE06 and DD-RSH-CAM put it 11%, 10% and 18% of the way up their gaps, and differ by 8% of the gap. These results aren't independent: the hybrids start from r²SCAN's structures and spins, or from each other's, and try no other charge, and r²SCAN takes HSE06's band edges.", "formation_energy_from_the_elements_in_mid_gap": {"about": "The guest comes from its element at 0 K, and any atom that it replaces returns to its own, so no compound limits their chemical potentials. The Fermi level is in the middle of HSE06's gap, and each method has its own lowest charge there. The elements have r²SCAN's structures and magnetic orders in each method, but for weak moments and moves worth under 0.05 eV, and any change that r²SCAN found in a larger supercell is added in each. Unless it's noted otherwise, the r²SCAN and rev-vdW-DF2 values are VASP's, shifted by our DFT code's difference from it on single points in r²SCAN. The HSE06 value comes from the same code and supercells as its levels, with no dispersion forces. The rev-vdW-DF2 value comes from single points in VASP on r²SCAN's structures and spins, at each charge within 0.5 eV of the lowest in r²SCAN. HSE06's and rev-vdW-DF2's formation energies haven't been checked against measurements.", "r²SCAN": {"program": "VASP, shifted towards our DFT code", "charge": -1, "energy_eV": -1.65}, "HSE06": {"program": "our DFT code", "charge": -1, "energy_eV": -1.31, "by_charge_with_fermi_level_at_valence_band_top_eV": {"+2": -2.77, "+1": -2.22, "−1": 1.56}}, "rev-vdW-DF2": {"program": "VASP, shifted towards our DFT code", "charge": -1, "energy_eV": -1.6}, "agreement": {"on_the_sign": "they agree", "spread_eV": 0.34, "spread_as_percent_of_the_mean_size": 22}}, "explaining_quantities": {"about": "These are for the first supercell, and the charges that came out stable, except those whose energy is only an estimate. Each functional relaxes from the last one's structure, and stops once it's predicted to gain under 8 meV more (16 in r²SCAN, after its first step), so distances may be a few hundredths of an Å off its own minimum, or still the last one's. One k-point can split bonds that should be equal, by as much as 6% for a soft centre in a narrow gap, and so a splitting of that size doesn't show a real distortion. A guest's move off its site may be false too. Orbitals are Kohn–Sham ones at the supercell's one k-point, which misses the band edges, and count from that functional's own valence-band top with no correction for the cell's charge, so they aren't transition levels. The nearest atoms needn't all be bonded.", "host_band_edges_on_r²SCAN's_structure_with_the_mean_potentials_aligned": {"r²SCAN": {"valence_band_top_eV": 0.0, "conduction_band_bottom_eV": 4.57}, "HSE06": {"valence_band_top_eV": -0.73, "conduction_band_bottom_eV": 4.98}}, "host_static_permittivity_in_r²SCAN_principal_values": [20.5, 24.6, 25.8], "r²SCAN": {"moments_and_shares": "within VASP's atomic spheres", "by_charge": {"+3": {"is_settled": false, "no_atom_moved_in_this_functional": true, "nearest_atoms_Å": {"Zr": [2.22, 2.25], "Hf": [2.32], "O": [2.38, 2.52, 2.65, 2.67, 2.68, 2.72]}, "largest_move_of_a_host_atom_Å": 2.27, "the_cell's_moment_μB": 0, "highest_filled_orbital": {"eV": -0.14, "percent_on_the_guest": 0}, "lowest_empty_orbital": {"eV": 2.8, "percent_on_the_guest": 0}}, "+2": {"nearest_atoms_Å": {"Zr": [2.2, 2.23], "Hf": [2.3], "O": [2.44, 2.53, 2.68, 2.73]}, "largest_move_of_a_host_atom_Å": 2.37, "the_cell's_moment_μB": 1, "moment_on_the_guest_μB": 0.0, "highest_filled_orbital": {"eV": -0.13, "percent_on_the_guest": 0}, "lowest_empty_orbital": {"eV": 0.25, "percent_on_the_guest": 1}}, "+1": {"no_atom_moved_in_this_functional": true, "nearest_atoms_Å": {"Zr": [2.19, 2.19], "Hf": [2.32], "O": [2.44, 2.51, 2.66, 2.73]}, "largest_move_of_a_host_atom_Å": 2.32, "the_cell's_moment_μB": 0, "highest_filled_orbital": {"eV": 0.02, "percent_on_the_guest": 1}, "lowest_empty_orbital": {"eV": 4.57, "percent_on_the_guest": 0}}, "-1": {"no_atom_moved_in_this_functional": true, "nearest_atoms_Å": {"Zr": [2.18, 2.32, 2.7], "O": [2.21, 2.34, 2.36, 2.39, 2.41, 2.58, 2.61, 2.7], "Hf": [2.26]}, "largest_move_of_a_host_atom_Å": 0.87, "the_cell's_moment_μB": 0, "highest_filled_orbital": {"eV": -0.12, "percent_on_the_guest": 0}, "lowest_empty_orbital": {"eV": 4.53, "percent_on_the_guest": 0}}}}, "HSE06": {"moments_and_shares": "Hirshfeld's and Voronoi's, in our DFT code", "by_charge": {"+3": {"is_settled": false, "nearest_atoms_Å": {"Zr": [2.21, 2.25], "Hf": [2.35], "O": [2.38, 2.53, 2.65, 2.65, 2.66, 2.72]}, "largest_move_of_a_host_atom_Å": 2.27, "the_cell's_moment_μB": 0, "highest_filled_orbital": {"eV": -0.15, "percent_on_the_guest": 0}, "lowest_empty_orbital": {"eV": 4.97, "percent_on_the_guest": 0}}, "+2": {"nearest_atoms_Å": {"Zr": [2.2, 2.23], "Hf": [2.31], "O": [2.46, 2.53, 2.67, 2.74, 2.75]}, "largest_move_of_a_host_atom_Å": 2.4, "the_cell's_moment_μB": 1, "moment_on_the_guest_μB": 0.0, "highest_filled_orbital": {"eV": -0.14, "percent_on_the_guest": 0}, "lowest_empty_orbital": {"eV": 1.69, "percent_on_the_guest": 1}}, "+1": {"nearest_atoms_Å": {"Zr": [2.18, 2.19], "Hf": [2.35], "O": [2.45, 2.52, 2.63]}, "largest_move_of_a_host_atom_Å": 2.32, "the_cell's_moment_μB": 0, "highest_filled_orbital": {"eV": 0.02, "percent_on_the_guest": 1}, "lowest_empty_orbital": {"eV": 5.78, "percent_on_the_guest": 1}}, "-1": {"nearest_atoms_Å": {"Zr": [2.17, 2.33, 2.71], "O": [2.21, 2.34, 2.35, 2.39, 2.41, 2.58, 2.6, 2.69], "Hf": [2.26]}, "largest_move_of_a_host_atom_Å": 0.85, "the_cell's_moment_μB": 0, "highest_filled_orbital": {"eV": -0.14, "percent_on_the_guest": 0}, "lowest_empty_orbital": {"eV": 5.71, "percent_on_the_guest": 0}}}}, "DD-RSH-CAM": {"moments_and_shares": "Hirshfeld's and Voronoi's, in our DFT code", "by_charge": {"+3": {"is_settled": false, "nearest_atoms_Å": {"Zr": [2.2, 2.24], "Hf": [2.36], "O": [2.38, 2.53, 2.62, 2.64, 2.65, 2.73]}, "largest_move_of_a_host_atom_Å": 2.26, "the_cell's_moment_μB": 0, "highest_filled_orbital": {"eV": -0.13, "percent_on_the_guest": 0}, "lowest_empty_orbital": {"eV": 6.3, "percent_on_the_guest": 0}}, "+2": {"nearest_atoms_Å": {"Zr": [2.2, 2.23], "Hf": [2.32], "O": [2.47, 2.53, 2.66, 2.74, 2.74]}, "largest_move_of_a_host_atom_Å": 2.41, "the_cell's_moment_μB": 1, "moment_on_the_guest_μB": 0.0, "highest_filled_orbital": {"eV": -0.13, "percent_on_the_guest": 0}, "lowest_empty_orbital": {"eV": 3.11, "percent_on_the_guest": 1}}, "+1": {"nearest_atoms_Å": {"Zr": [2.17, 2.18], "Hf": [2.36], "O": [2.43, 2.51, 2.63, 2.7]}, "largest_move_of_a_host_atom_Å": 2.3, "the_cell's_moment_μB": 0, "highest_filled_orbital": {"eV": -0.01, "percent_on_the_guest": 0}, "lowest_empty_orbital": {"eV": 6.78, "percent_on_the_guest": 0}}, "-1": {"nearest_atoms_Å": {"Zr": [2.17, 2.32, 2.71], "O": [2.21, 2.33, 2.33, 2.39, 2.4, 2.58, 2.59, 2.68], "Hf": [2.26]}, "largest_move_of_a_host_atom_Å": 0.81, "the_cell's_moment_μB": 0, "highest_filled_orbital": {"eV": -0.14, "percent_on_the_guest": 0}, "lowest_empty_orbital": {"eV": 6.72, "percent_on_the_guest": 0}}}}}, "structure": {"host": {"relaxed_in": "r²SCAN", "relaxed_by": "our DFT code", "cell": {"a": 5.051, "b": 5.078, "c": 5.266, "beta": 90.03}, "sites": [["Hf", "2a", 0.2324, 0, 0.032], ["Zr", "2a", 0.234, 0.501, 0.4687], ["O", "2a", 0.0368, 0.2497, 0.7328], ["O", "2a", 0.0386, 0.7501, 0.7708], ["O", "2a", 0.428, 0.1385, 0.3663], ["O", "2a", 0.4337, 0.6431, 0.1328]], "starting_structure": "an ordered model of a disordered alloy, made by putting other elements into a structure from the Materials Project or the Crystallography Open Database and relaxing it with the learned potential PET-OMat"}, "defect_in_r²SCAN": {"supercell_vectors_Å": [[-0.005, 0.0, 10.532], [10.099, 0.0, 5.265], [-0.002, 10.155, 5.266]], "the_16_nearest_atoms_from_the_guest_by_charge_Å": {"+3, not settled": [["Zr", -0.94, 1.93, 0.55], ["Zr", 1.93, -0.75, 0.88], ["Hf", -1.25, -0.65, -1.84], ["O", 1.25, -1.2, -1.63], ["O", -2.34, 0.62, -0.7], ["O", 0.68, -0.17, -2.55], ["O", 0.82, 0.03, 2.54], ["O", 0.24, -2.24, -1.44], ["O", -1.86, 0.57, 1.9], ["O", 0.13, 2.49, -1.26], ["O", 2.75, 0.55, -0.76], ["O", 0.83, -2.51, 1.31], ["O", -2.17, -1.97, -0.56], ["O", 0.83, 2.53, 1.37], ["Hf", 1.88, 1.91, -2.11], ["O", -1.85, -1.97, 2.13]], "+2": [["Zr", 1.83, -0.82, 0.91], ["Zr", -1.04, 1.88, 0.58], ["Hf", -1.16, -0.6, -1.9], ["O", 0.45, -1.96, -1.39], ["O", -2.35, 0.57, -0.72], ["O", 0.71, -0.07, 2.58], ["O", 0.6, 0.04, -2.67], ["O", 0.01, 2.48, -1.22], ["O", 2.63, 0.46, -0.72], ["O", -1.96, 0.49, 1.9], ["O", 0.74, 2.42, 1.38], ["O", -2.16, -1.99, -0.53], ["O", 0.73, -2.6, 1.34], ["Hf", 1.71, 1.78, -2.11], ["O", 0.01, -3.27, -1.26], ["O", 2.8, -2.09, -0.52]], "+1": [["Zr", 1.05, 1.84, -0.56], ["Zr", -1.81, -0.91, -0.85], ["Hf", 1.11, -0.69, 1.92], ["O", -0.44, -1.99, 1.36], ["O", 2.34, 0.5, 0.75], ["O", -0.71, -0.14, -2.56], ["O", -0.01, 2.43, 1.24], ["O", 1.96, 0.44, -1.88], ["O", -0.61, 0.01, 2.69], ["O", -2.64, 0.4, 0.74], ["O", -0.73, 2.36, -1.36], ["O", 2.18, -2.06, 0.55], ["O", -0.73, -2.67, -1.36], ["Hf", -1.7, 1.72, 2.13], ["Zr", 3.33, -0.84, -0.84], ["O", -0.05, -3.38, 1.17]], "-1": [["Zr", -0.33, -2.15, 0.04], ["O", 1.14, 1.7, -0.84], ["Hf", -0.32, 0.33, -2.21], ["Zr", 2.27, 0.36, 0.33], ["O", -1.84, -0.96, -1.08], ["O", 1.49, -1.6, 0.89], ["O", -1.4, -0.9, 1.71], ["O", 0.68, -1.48, -1.78], ["O", -1.31, 1.7, 1.44], ["O", -1.62, 1.65, -1.2], ["O", 1.3, 1.12, 2.08], ["Zr", -2.65, 0.38, 0.38], ["Zr", -0.3, 3.01, 0.01], ["Hf", -0.36, 0.39, 3.0], ["O", 1.31, 1.02, -3.19], ["O", 3.33, -0.88, -1.05]]}}}, "notes": {"on all the methods": ["Charges from +3 to −1 were calculated, in a supercell of 96 atoms whose images lie 10.5 Å apart. There, at one mean-value k-point, away from Γ, VASP relaxed 109 defect structures with PBEsol, and then, with r²SCAN, the best at each charge that the defect held. A relaxation stops, often at its first step in the second functional, once it is predicted to gain under 4 meV more in the first or 8 meV in the second (16 after its first step), and that gain is counted. One that runs out of steps may have up to 50 meV left. The size correction (after Kumagai and Oba) uses a static permittivity of 20 to 26 by axis. Of the structures in PBEsol, 48 began from random places, at charges of +3, +2, +1 and −1, and seven of these came to no usable end. Where PBEsol left other forms near the best there, the lowest few were relaxed in r²SCAN too. Last, three in PBEsol began from the best structure of a nearby charge. That stage, with its finds carried to nearby charges, lowered the first supercell's own state by 0.29 eV at +3, 0.07 eV at +2, 0.15 eV at +1 and 0.06 eV at 0.", "Only its likeliest places and some random ones were calculated, so a lower one may have been missed.", "A guest that takes a host atom's site, and leaves that atom between the others, can count as this defect too, but the search often misses such forms. The values aren't compared with those of the two as separate defects, which may cost less.", "At a charge of +3, +2 and +1 it has in effect taken one O's site in the first supercell, so the atom without a site is the host's.", "Only the nearest neighbours are listed, so longer bonds may be left out.", "Every value leaves out spin–orbit coupling, which in r²SCAN narrows the host's gap by 0.03 eV (1%).", "The host was relaxed with its symmetry kept. On a coarser k-mesh that both codes took, VASP's gap with the supercell's PAW files differs from our DFT code's in HSE06 by −0.027 eV (−0.5%), and in DD-RSH-CAM by −0.045 eV (−0.7%). The conduction-band bottom is set by our DFT code's gap, so depths below it from VASP's cells would change by as much against VASP's own.", "DD-RSH-CAM's share of exact exchange comes from the electronic permittivity in r²SCAN, and wasn't made self-consistent. Fitted to the screening in the random-phase approximation on r²SCAN's bands, its inverse range is 1.51 Å⁻¹.", "The search can still miss a lower structure. In 91 settled defects of a random sample, twelve further random starting structures at each charge that they held lowered the least energy at some Fermi level by over 0.1 eV in 11, in r²SCAN's first supercell. The median of those falls was 0.4 eV (17% of the gap), and the largest 1.9 eV. Counting unstable charges too, 27 of 424 states fell by over 0.1 eV. This record's values include no such further random structures.", "At a charge of +3, +2, +1 and 0, the stage with random starts replaced the search's earlier state, for a gain of under 0.5 eV. That earlier state didn't go on to any larger supercell or hybrid, where it could be the lower. ", "To scale any error here, 0.1 eV is 1.8% of this crystal's gap in HSE06. The tests and other runs of ours that the methods' notes cite mostly used earlier builds of the programs."], "on r²SCAN": ["Aligned by the mean electrostatic potential, HSE06's valence-band top lies 0.73 eV below r²SCAN's, and its conduction-band bottom 0.41 eV above r²SCAN's, whose gap is 4.57 eV with the supercell's settings. Unless it is said below, a deep level stays put while those edges move, so its depth changes by that edge's shift.", "With r²SCAN, VASP also relaxed the states that are stable or nearly so in a larger supercell, of 192 atoms whose images lie 14.3 Å apart, and corrected them likewise. That changed their energies by +0.07 eV at +3, +0.06 eV at +2, +0.02 eV at +1, −0.03 eV at 0 and 0.00 eV at −1. The results include those changes, while the structures are the first cell's. Any other charge takes the change of the nearest one that was repeated. Counting from the valence-band top, the first cell alone gave (+3/+2) at 0.09 eV; (+2/+1) at 0.64 eV; (+1/−1) at 1.75 eV. Not all of that is settled.", "The level (+1/−1) takes more than one electron at once (negative U), and there the charge 0 lies 0.65 eV higher.", "At a charge of −1, it has 2 Zr at 2.18 to 2.32 Å, 7 O at 2.21 to 2.61 Å and 1 Hf at 2.26 Å, and one O atom has moved 0.9 Å away from it. At a charge of +1, it has 2 Zr at 2.19 Å, 1 Hf at 2.32 Å and 3 O at 2.44 to 2.66 Å, and one O atom has moved 2.3 Å away from it, and two O have formed a bond of 1.46 Å. At a charge of +2, with one unpaired electron and 59% of the atoms' spin on two O, it has 2 Zr at 2.20 to 2.23 Å, 1 Hf at 2.30 Å and 3 O at 2.44 to 2.68 Å, and one O atom has moved 2.4 Å away from it, and two O have formed a bond of 1.39 Å. At a charge of +3, it has 2 Zr at 2.22 to 2.25 Å, 1 Hf at 2.32 Å and 5 O at 2.38 to 2.68 Å, and one O atom has moved 2.3 Å away from it, and two O have formed a bond of 1.47 Å.", "These energies put the crystal 19 meV per atom above its competing phases of other formulas, which is within the functional's error, so it is taken as level with them, which narrows the chemical potentials' range or fixes them. From its element at 0 K, whatever else that would form, it costs 2.81 eV less.", "At a charge of +3, some of the holes are in a bond between the host's own O atoms. In r²SCAN the lowest such bond that we found in the perfect crystal, calculated likewise, has its own level (+2/0) 0.51 eV above the valence-band top. The defect's state in r²SCAN lies 0.33 eV higher than it would with such holes in such bonds far away, so they are taken as the host's, and that method counts no charge from +3 up. Whether a charge more positive than +2 is stable isn't known, since that turns on an energy that this method can't give.", "These numbers aren't settled, and are only for information. With the Fermi level at the valence-band top, the formation energy came out at −0.16 eV at a charge of +3. Counted from the valence-band top, the runs put the level (+3/+2) at 0.09 eV.", "F₂ and O₂ are taken as no richer than at 1000 K and 1 bar, and all else is at 0 K. With the Fermi level less than 0.04 eV above the valence-band top, or less than 1.69 eV below the conduction-band bottom, its energy is below zero, so it would form until it had pushed the Fermi level back.", "The level (+2/+1) lies inside r²SCAN's own valence band, and would leave the gap if it moved with that edge to HSE06's. By this method, the last hole at a charge of +2 is bound hardly more deeply, if at all, than one that traps itself in the perfect crystal, which gains 0.58 eV with its self-interaction avoided. So it may belong or pass to the host, and that charge may not be stable. HSE06 often makes so wide a gap too narrow, by a few tenths of an eV or, in the widest, by over 2 eV, so levels may lie further from one edge or both than is given, and one just inside the true gap may be missed. The edges' error also passes into the formation energies of charged states, and of those with a shallow or localised carrier.", "The chemical potentials rest on energies at 0 K in r²SCAN, by our DFT code, of the elements, the host and any competing phases, each relaxed within its symmetry and searched for lower magnetic states in small cells. Those phases were picked from lists of known and predicted crystals by earlier calculations and learned potentials' estimates, so one may have been missed. Unmeasured cells that seem to be only the host with a little of the guest weren't counted.", "Between the charges +3 and +2 this F's Bader charge changes by only 0.01 e, so the carriers that make that difference probably lie mostly on the host's atoms.", "Between the charges +2 and +1 this F's Bader charge changes by only 0.01 e, so the carriers that make that difference probably lie mostly on the host's atoms.", "Between the charges +1 and −1 this F's Bader charge changes by only 0.01 e, so the carriers that make that difference probably lie mostly on the host's atoms."], "on HSE06": ["Our DFT code then relaxed the perfect cell and five of the defect's structures in HSE06, on the same lattice. The perfect cell's atoms moved by up to 0.02 Å, which gained 0.13 eV, and the defect's structures were given the same moves beforehand. The valence-band top and the gap of 5.74 eV are HSE06's by our DFT code for the crystal's own cell, whose atoms were relaxed likewise, but on a k-mesh and with its symmetry kept. That widened the gap by 0.03 eV.", "At a charge of +3, some of the holes are in a bond between the host's own O atoms. In HSE06 the lowest such bond that we found in the perfect crystal, calculated likewise, has its own level (+2/0) 0.65 eV above the valence-band top. The defect's state in HSE06 lies 0.39 eV higher than it would with such holes in such bonds far away, so they are taken as the host's, and that method counts no charge from +3 up. Whether a charge more positive than +2 is stable isn't known.", "At each structure's end our DFT code searched for a lower electronic state, with the net spin free. The atoms were held in that search, so it can miss a state that is lower only once they have moved. For the states that count it found none more than 0.03 eV lower.", "With r²SCAN, VASP also relaxed the states that are stable or nearly so in a larger supercell, of 192 atoms whose images lie 14.3 Å apart, and corrected them likewise. That changed their energies by +0.07 eV at +3, +0.06 eV at +2, +0.02 eV at +1, −0.03 eV at 0 and 0.00 eV at −1. HSE06 wasn't run in that cell, and its energies at those charges are given the same changes. Any other charge takes the change of the nearest one that was repeated.", "As the Fermi level rises through the gap, the defect's charge seems to go from +3 to +2, then +1, then −1. (+3/+2) isn't settled, and came out 0.36 eV above the valence-band top and 5.38 eV below the conduction-band bottom. (+2/+1) lies 0.55 eV above the valence-band top and 5.19 eV below the conduction-band bottom. (+1/−1) lies 1.89 eV above the valence-band top and 3.85 eV below the conduction-band bottom. It takes more than one electron at once (negative U), and there the charge 0 lies 0.81 eV higher.", "Counting from the valence-band top, the study from r²SCAN's energies, in HSE06's gap of 5.71 eV on r²SCAN's structure, has (+3/+2) at 0.09 eV; (+2/+1) at 0.60 eV; (+1/−1) at 1.75 eV. Not all of that study's levels are settled.", "At a charge of −1, it has 2 Zr at 2.17 to 2.33 Å, 7 O at 2.21 to 2.60 Å and 1 Hf at 2.26 Å, and one O atom has moved 0.9 Å away from it. At a charge of +1, it has 2 Zr at 2.18 Å, 1 Hf at 2.35 Å and 3 O at 2.45 to 2.63 Å, and one O atom has moved 2.3 Å away from it, and two O have formed a bond of 1.42 Å. At a charge of +2, with one unpaired electron and 83% of the atoms' spin on two O, it has 2 Zr at 2.20 to 2.23 Å, 1 Hf at 2.31 Å and 3 O at 2.46 to 2.67 Å, and one O atom has moved 2.4 Å away from it, and two O have formed a bond of 1.31 Å. At a charge of +3, it has 2 Zr at 2.21 to 2.25 Å, 1 Hf at 2.35 Å and 5 O at 2.38 to 2.66 Å, and one O atom has moved 2.3 Å away from it, and two O have formed a bond of 1.43 Å.", "The defect's own relaxation in HSE06 gained 0.12 eV at +3, 0.23 eV at +2, 0.06 eV at +1, 0.03 eV at 0 and 0.01 eV at −1.", "In the study in r²SCAN, the last hole at a charge of +2 is bound hardly more deeply, if at all, than one that traps itself in the perfect crystal, which gains 0.58 eV with its self-interaction avoided. So it may belong or pass to the host, and that charge may not be stable. HSE06 often makes so wide a gap too narrow, by a few tenths of an eV or, in the widest, by over 2 eV, so levels may lie further from one edge or both than is given, and one just inside the true gap may be missed.", "The search can miss holes that are trapped on separate anions, and the hybrid was given a further start for them only where its notes say so, on one choice of atoms. So a state with several holes may lie lower than any here, by some tenths of an eV or more, which would move or add levels on the valence band's side."], "on DD-RSH-CAM": ["Our DFT code then relaxed the perfect cell and five of the defect's structures in DD-RSH-CAM, on the same lattice. The perfect cell's atoms moved by up to 0.06 Å, which gained 0.25 eV, and the defect's structures were given the same moves beforehand. The valence-band top and the gap of 6.72 eV are DD-RSH-CAM's by our DFT code for the crystal's own cell, whose atoms were relaxed likewise, but on a k-mesh and with its symmetry kept. That widened the gap by 0.06 eV. DD-RSH-CAM's share of exact exchange falls from 100% at short range to 20% at long range, which is the inverse of the crystal's electronic permittivity, and is half way between at 0.3 Å. Where a band edge is made of d levels whose shell isn't full, DD-RSH-CAM's gap can be far too wide: by 1 to 3 eV in the monoxides from MnO to NiO (Liu et al., 2020, J. Phys.: Condens. Matter 32, 015502). In our tests it is 0.7 eV too wide in TiO₂, whose shell is empty, and in LiCoO₂, whose cobalt has no moment, it is 6.5 eV where HSE06 gives 4.2.", "At a charge of +3, some of the holes are in a bond between the host's own O atoms. In DD-RSH-CAM the lowest such bond that we found in the perfect crystal, calculated likewise, has its own level (+2/0) 1.34 eV above the valence-band top. The defect's state in DD-RSH-CAM lies 0.44 eV higher than it would with such holes in such bonds far away, so they are taken as the host's, and that method counts no charge from +3 up. Whether a charge more positive than +2 is stable isn't known.", "At each structure's end our DFT code searched for a lower electronic state, with the net spin free. The atoms were held in that search, so it can miss a state that is lower only once they have moved. For the states that count it found none more than 0.03 eV lower.", "With r²SCAN, VASP also relaxed the states that are stable or nearly so in a larger supercell, of 192 atoms whose images lie 14.3 Å apart, and corrected them likewise. That changed their energies by +0.07 eV at +3, +0.06 eV at +2, +0.02 eV at +1, −0.03 eV at 0 and 0.00 eV at −1. DD-RSH-CAM wasn't run in that cell, and its energies at those charges are given the same changes. Any other charge takes the change of the nearest one that was repeated.", "As the Fermi level rises through the gap, the defect's charge seems to go from +3 to +2, then +1, then −1. (+3/+2) isn't settled, and came out 1.02 eV above the valence-band top and 5.70 eV below the conduction-band bottom. (+2/+1) lies 1.23 eV above the valence-band top and 5.49 eV below the conduction-band bottom. (+1/−1) lies 2.58 eV above the valence-band top and 4.14 eV below the conduction-band bottom. It takes more than one electron at once (negative U), and there the charge 0 lies 0.79 eV higher.", "Counting from the valence-band top, the study from r²SCAN's energies, in HSE06's gap of 5.7 eV, has (+3/+2) at 0.09 eV; (+2/+1) at 0.60 eV; (+1/−1) at 1.75 eV. That puts (+3/+2) 5.62 eV, (+2/+1) 5.11 eV and (+1/−1) 3.96 eV below HSE06's conduction-band bottom. Not all of that study's levels are settled.", "At a charge of −1, it has 2 Zr at 2.17 to 2.32 Å, 7 O at 2.21 to 2.59 Å and 1 Hf at 2.26 Å, and one O atom has moved 0.8 Å away from it. At a charge of +1, it has 2 Zr at 2.18 Å, 1 Hf at 2.36 Å and 3 O at 2.43 to 2.63 Å, and one O atom has moved 2.3 Å away from it, and two O have formed a bond of 1.41 Å. At a charge of +2, with one unpaired electron and 89% of the atoms' spin on two O, it has 2 Zr at 2.20 to 2.23 Å, 1 Hf at 2.32 Å and 3 O at 2.47 to 2.66 Å, and one O atom has moved 2.4 Å away from it, and two O have formed a bond of 1.29 Å. At a charge of +3, it has 2 Zr at 2.20 to 2.24 Å, 1 Hf at 2.36 Å and 5 O at 2.38 to 2.65 Å, and one O atom has moved 2.3 Å away from it, and two O have formed a bond of 1.41 Å.", "The defect's own relaxation in DD-RSH-CAM gained 0.28 eV at +3, 0.45 eV at +2, 0.14 eV at +1, 0.08 eV at 0 and 0.05 eV at −1.", "In the study in r²SCAN, the last hole at a charge of +2 is bound hardly more deeply, if at all, than one that traps itself in the perfect crystal, which gains 0.58 eV with its self-interaction avoided. So it may belong or pass to the host, and that charge may not be stable.", "The search can miss holes that are trapped on separate anions, and the hybrid was given a further start for them only where its notes say so, on one choice of atoms. So a state with several holes may lie lower than any here, by some tenths of an eV or more, which would move or add levels on the valence band's side."]}, "run_times": ["HSE06 single point, with a search for lower states, in our DFT code (96 atoms): 1,530 s on 8 vCPUs (Intel Xeon).", "HSE06 relaxation, with a search for lower states, in our DFT code, 6 runs (96 to 97 atoms): 895 to 3,063 s each on 8 vCPUs (AMD EPYC, Intel Xeon).", "HSE06 band edges of the host in our DFT code (12 atoms): 17 s on 16 vCPUs (AMD EPYC).", "HSE06 relaxation of the host's own cell in our DFT code (12 atoms): 60 s on 8 vCPUs (Intel Xeon).", "HSE06 band edges of the host in our DFT code (12 atoms): 54 s on 8 vCPUs (Intel Xeon).", "DD-RSH-CAM single point, with a search for lower states, in our DFT code (96 atoms): 2,117 s on 8 vCPUs (Intel Xeon).", "DD-RSH-CAM relaxation, with a search for lower states, in our DFT code, 6 runs (96 to 97 atoms): 2,108 to 5,223 s each on 8 vCPUs (AMD EPYC, Intel Xeon).", "DD-RSH-CAM band edges of the host in our DFT code (12 atoms): 31 s on 16 vCPUs (AMD EPYC).", "DD-RSH-CAM relaxation of the host's own cell in our DFT code (12 atoms): 119 s on 8 vCPUs (AMD EPYC).", "DD-RSH-CAM band edges of the host in our DFT code (12 atoms): 67 s on 8 vCPUs (AMD EPYC).", "HSE06 single point of a reference in our DFT code (2 atoms): 5 s on 8 vCPUs (AMD EPYC).", "r²SCAN single point, with a search for lower states, in our DFT code, 5 runs (96 to 97 atoms): 74 to 348 s each on 8 vCPUs (AMD EPYC, Intel Xeon).", "r²SCAN single point of a reference in our DFT code (2 atoms): 5 s on 8 vCPUs (AMD EPYC).", "G₀W₀ of the host in our DFT code (12 atoms): 37 s on 16 vCPUs (Intel Xeon).", "G₀W₀ of a doped supercell in our DFT code, 2 runs (97 atoms): 245 to 251 s each on 16 vCPUs (Intel Xeon)."]}